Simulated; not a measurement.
{"series": "The intrinsic stacking fault on (1 1 1) in zinc-blende GaP, by normal strain", "what_changes": "the normal strain", "about": "These values are gathered from the members' own records, and the series may have further members that aren't given here. A pair of members is compared in the methods that have both. The methods disagree on it if two put it in opposite orders, each by more than any stated margin, and it's otherwise too close to tell if one is within that margin. Signs are counted likewise. A percentage is null where the mean size is within the margin. Agreement between methods doesn't show that they're right.", "quantities": [{"quantity": "the fault's energy, in mJ/m²", "methods_and_checks": [{"for": ["−3% of normal strain", "+3% of normal strain"], "about": "r²SCAN relaxed a member in the DFT code, with plane waves and PAW, and any other functional is a single point on that structure, scaled to its own volume but for HSE06 and TASK. The strain lies along the normal, with the plane's lattice held. Every functional's energy is at r²SCAN's constant normal stress, and counts the work done against that, which is most of the strain's effect, so their agreement on it says little. Against measured intrinsic, I2 and single Shockley faults in 20 semiconductors, the median error was 10% (6 mJ/m²) in r²SCAN, 11% in HSE06, 18% in PBEsol and 29% in LDA. r²SCAN missed by a factor of 1.7 to 4.6 in ZnO, where it was low, and in GaN, InN, BeO, ZnS and ZnSe, where it was high. Other stackings' energies weren't checked. The effect of strain or of carriers hasn't been checked against measurements."}, {"for": ["none"], "about": "r²SCAN relaxed a member in the DFT code, with plane waves and PAW, and any other functional is a single point on that structure, scaled to its own volume but for HSE06 and TASK. Against measured intrinsic, I2 and single Shockley faults in 20 semiconductors, the median error was 10% (6 mJ/m²) in r²SCAN, 11% in HSE06, 18% in PBEsol and 29% in LDA. r²SCAN missed by a factor of 1.7 to 4.6 in ZnO, where it was low, and in GaN, InN, BeO, ZnS and ZnSe, where it was high. Other stackings' energies weren't checked."}], "members": [{"member": "−3% of normal strain", "r2SCAN": 70.5, "HSE06": 58.4, "PBEsol": 59.6, "LDA": 63.2}, {"member": "none", "r2SCAN": 47.0, "HSE06": 39.1, "PBEsol": 38.5, "LDA": 41.2}, {"member": "+3% of normal strain", "r2SCAN": 31.9, "HSE06": 27.0, "PBEsol": 25.9, "LDA": 27.9}], "agreement": {"margin": 2.0, "all methods": {"on_each_member's_sign": {"agree": 3, "disagree": 0}, "on_each_pair's_order": {"agree": 3, "disagree": 0}}, "HSE06 against r2SCAN": {"on_each_member's_sign": {"agree": 3, "disagree": 0}, "on_each_pair's_order": {"agree": 3, "disagree": 0}, "mean_difference": -8.3, "mean_absolute_difference_as_percent_of_the_mean_size": 16.7, "mean_absolute_difference_in_changes_between_members_as_percent_of_their_mean_size": 18.7}, "PBEsol against r2SCAN": {"on_each_member's_sign": {"agree": 3, "disagree": 0}, "on_each_pair's_order": {"agree": 3, "disagree": 0}, "mean_difference": -8.47, "mean_absolute_difference_as_percent_of_the_mean_size": 17.0, "mean_absolute_difference_in_changes_between_members_as_percent_of_their_mean_size": 12.7}, "LDA against r2SCAN": {"on_each_member's_sign": {"agree": 3, "disagree": 0}, "on_each_pair's_order": {"agree": 3, "disagree": 0}, "mean_difference": -5.7, "mean_absolute_difference_as_percent_of_the_mean_size": 11.4, "mean_absolute_difference_in_changes_between_members_as_percent_of_their_mean_size": 8.5}}}, {"quantity": "the narrowing of the gap in the repeated cell, in eV", "methods_and_checks": [{"for": ["−3% of normal strain", "+3% of normal strain"], "about": "Repeating the fault confines an edge that it doesn't bind, which lessens a narrowing or makes it negative. A lone fault has no such part. r²SCAN relaxed a member in the DFT code, with plane waves and PAW, and any other functional is a single point on that structure, scaled to its own volume but for HSE06 and TASK. Against 12 measured falls of an exciton's energy at stacking faults, HSE06's narrowing had a median error of 23% (0.03 eV). It was within 15% for six of seven faults in 4H-SiC and 78% too large for the (4,1) fault, and 31 to 52% too small in GaN, ZnO and GaAs. Other boundaries' levels weren't checked. Cells half as long again moved five narrowings by 0.02 eV (14%) on average, and more than doubled 3C-SiC's, which is polar. The effect of strain or of carriers hasn't been checked against measurements."}, {"for": ["none"], "about": "Repeating the fault confines an edge that it doesn't bind, which lessens a narrowing or makes it negative. A lone fault has no such part. r²SCAN relaxed a member in the DFT code, with plane waves and PAW, and any other functional is a single point on that structure, scaled to its own volume but for HSE06 and TASK. Against 12 measured falls of an exciton's energy at stacking faults, HSE06's narrowing had a median error of 23% (0.03 eV). It was within 15% for six of seven faults in 4H-SiC and 78% too large for the (4,1) fault, and 31 to 52% too small in GaN, ZnO and GaAs. Other boundaries' levels weren't checked. Cells half as long again moved five narrowings by 0.02 eV (14%) on average, and more than doubled 3C-SiC's, which is polar."}], "members": [{"member": "−3% of normal strain", "HSE06": 0.002, "r2SCAN": 0.061, "TASK": 0.018}, {"member": "none", "HSE06": 0.026, "r2SCAN": 0.039, "TASK": 0.029}, {"member": "+3% of normal strain", "HSE06": 0.026, "r2SCAN": 0.027, "TASK": 0.017}], "agreement": {"margin": 0.01, "all methods": {"on_each_member's_sign": {"agree": 2, "disagree": 0, "too_close_to_tell": 1}, "on_each_pair's_order": {"agree": 0, "disagree": 2, "too_close_to_tell": 1}}, "r2SCAN against HSE06": {"on_each_member's_sign": {"agree": 2, "disagree": 0, "too_close_to_tell": 1}, "on_each_pair's_order": {"agree": 0, "disagree": 2, "too_close_to_tell": 1}, "mean_difference": 0.0243, "mean_absolute_difference_as_percent_of_the_mean_size": 135.2, "mean_absolute_difference_in_changes_between_members_as_percent_of_their_mean_size": 241.7}, "TASK against HSE06": {"on_each_member's_sign": {"agree": 2, "disagree": 0, "too_close_to_tell": 1}, "on_each_pair's_order": {"agree": 1, "disagree": 0, "too_close_to_tell": 2}, "mean_difference": 0.00333, "mean_absolute_difference_as_percent_of_the_mean_size": 51.9, "mean_absolute_difference_in_changes_between_members_as_percent_of_their_mean_size": 104.2}}}]}